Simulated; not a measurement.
{"formula": "Mn2Ti2O5Br2", "space_group": "I4/mmm", "property": "band gap", "method": {"name": "HSE06, without phonons or spin–orbit coupling", "program": "dft", "known_error": "In our tests on 44 magnetic insulators of 3d metals, HSE06 missed the measured gap, mostly an edge of absorption, by 0.7 eV on average, and was usually too wide."}, "notes": ["Whether the gap is direct is judged in the zone of the magnetic cell, which is twice as large as the crystal's primitive cell and folds its bands.", "Excitations within a partly filled d shell can absorb light far below this gap.", "The remaining notes are on the crystal's structure and ground state.", "r²SCAN+U+rVV10 can choose the wrong magnetic order, or give one to a crystal that really has none."], "structure": {"cell": {"a": 3.679, "c": 25.834}, "sites": [["Mn", "4e", 0, 0, 0.3591], ["Ti", "4e", 0, 0, 0.0696], ["O", "2a", 0, 0, 0], ["O", "8g", 0, 0.5, 0.091], ["Br", "4e", 0, 0, 0.194]], "relaxed_in": "r²SCAN+U+rVV10 (U = 1.7 eV on Mn and 1.4 eV on Ti)", "starting_structure": "a calculated one from the Alexandria database"}, "values": {"band_gap_eV": 2.97, "gap_type": "indirect", "least_direct_gap_eV": 3.12, "sizes_of_the_largest_moments_within_atomic_spheres_μB": {"Mn": 4.32}}, "ground_state": {"method": "r²SCAN+U+rVV10", "program": "dft", "energy_above_hull_meV_per_atom": 102, "band_gap_eV": 2.31, "magnetic_order": "antiferromagnetic"}, "run_times": {"this_property": ["HSE06 single point with band energies (22 atoms, 36 k-points, bands at 10 k-points, spin-polarised): 2.3 min on 16 vCPUs (Intel Xeon)."]}}